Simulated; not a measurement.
{"formula": "Hf3ZrS8", "space_group": "R-3m", "property": "point defect", "of": {"defect": "Hf vacancy"}, "method": {"name": "HSE06 supercell at one k-point, with the atoms held where r²SCAN+rVV10 left them after a search in PBEsol, and corrected for its size", "program": "VASP 6.6.1, with our DFT code for the band gap and the permittivities, and pydefect 0.10.1 for the correction"}, "notes": ["Charges from +2 to −4 were calculated, in a supercell of 48 atoms whose images lie 10.3 Å apart. There, at one mean-value k-point, away from Γ, VASP relaxed 48 defect structures with PBEsol, and then, with r²SCAN+rVV10, the best at each charge that the defect held. A relaxation stops, often at its first step in the second functional, once it is predicted to gain under 4 meV more in the first or 8 meV in the second, and that gain is counted. One that runs out of steps may have up to 50 meV left. The size correction (after Kumagai and Oba) uses a static permittivity of 5 to 38 by axis.", "The remaining notes are on the crystal's structure and ground state.", "The gap in r²SCAN+rVV10 is typically 20 to 30% too narrow, by our tests."], "caution": "Some of these results are doubtful; see the notes after them.", "values": {"host_band_gap_eV": 1.7, "stable_charges": [2, 0, -2, -4], "transition_levels": [{"charges": "+2/0", "above_valence_band_eV": 0.59, "below_conduction_band_eV": 1.11}, {"charges": "0/-2", "above_valence_band_eV": 1.11, "below_conduction_band_eV": 0.59}, {"charges": "-2/-4", "above_valence_band_eV": 1.51, "below_conduction_band_eV": 0.19}]}, "structure": {"cell": {"a": 7.289, "c": 18.011}, "sites": [["Hf", "9d", 0.5, 0, 0.5], ["Zr", "3b", 0, 0, 0.5], ["S", "6c", 0, 0, 0.2463], ["S", "18h", 0.1653, 0.8347, 0.0868]], "relaxed_in": "r²SCAN+rVV10", "starting_structure": "a calculated one from the Alexandria database"}, "ground_state": {"method": "r²SCAN+rVV10", "program": "our DFT code", "energy_above_hull_meV_per_atom": 8, "magnetic_order": "none"}, "notes_on_the_results": {"notes": ["VASP then ran HSE06 on eight of the defect's structures and on the perfect cell, with the atoms held. Those are the states that were stable in r²SCAN or might become so, and the hybrid hasn't tested any other charge. The valence-band top is the perfect cell's highest level, moved by r²SCAN's step from its k-point to the true top, and the gap of 1.7 eV is HSE06's by our DFT code. These values leave out spin–orbit coupling, which hardly changes the ground state's gap.", "As the Fermi level rises through the gap, the defect's charge goes from +2 to 0, then −2, then −4. (+2/0) lies 0.59 eV above the valence-band top and 1.11 eV below the conduction-band bottom. It takes more than one electron at once (negative U), and there the charge +1 lies 0.38 eV higher. (0/−2) lies 1.11 eV above the valence-band top and 0.59 eV below the conduction-band bottom. It takes more than one electron at once (negative U), and there the charge −1 lies 0.39 eV higher. (−2/−4) lies 1.51 eV above the valence-band top and 0.19 eV below the conduction-band bottom. It takes more than one electron at once (negative U), and there the charge −3 lies 0.44 eV higher.", "Counting from the valence-band top, the study from r²SCAN+rVV10's energies, in the same gap, has (+2/0) at 0.49 eV; (0/−2) at 1.03 eV; (−2/−4) at 1.34 eV.", "At a charge of −4, its 6 nearest S (at first 2.54 Å away) move about 0.1 Å outwards. At a charge of −2, its 6 nearest S (at first 2.54 Å away) move by up to 0.3 Å outwards and 0.7 Å inwards, and two S have formed a bond of 2.11 Å. At a charge of 0, one S atom nearby moves 2.0 Å, into the empty site, and then has 2 S at 2.12 Å. At a charge of +2, one S atom nearby moves 2.8 Å, into the empty site, and then has 3 S at 2.10 to 2.14 Å.", "At a charge of −2 or above, the vacancy's holes can bond the anions around it in many ways. So further starting structures brought those anions together, or moved one towards the empty site. The most promising new structures, if any, were also relaxed in r²SCAN+rVV10, and count where it finds them clearly lower. A still lower one isn't ruled out. That near the conduction-band bottom, and at so high a charge, (−2/−4) may not lie in the gap at all, given the error of the correction for the cell's size.", "At a charge of +2 it has in effect become S on Hf's site beside a vacancy of S. No barrier to that change was calculated, so a plain vacancy may persist, with other levels. Only the nearest neighbours are listed, so longer bonds may be left out."], "on_the_method": {"known_error": "This sort of defect wasn't checked systematically, but donors' levels deeper than 0.1 eV were 0.3 eV from measured ones on average, and anion vacancies' 0.5 eV."}}, "run_times": {"this_property": ["Our DFT code, r²SCAN single point, 2 runs (12 atoms): 9 s (50 k-points) and 12 s (5×5×5 k-mesh) on 4 vCPUs (AMD EPYC).", "Our DFT code, r²SCAN single point with band energies, 2 runs (12 atoms, 50 k-points): 11 s (bands at 11 k-points) and 16 s (bands at 33 k-points) on 4 vCPUs (AMD EPYC).", "Our DFT code, HSE06 single point with band energies (12 atoms, 4×4×4 k-mesh, bands at 1 k-point): 67 s on 16 vCPUs (AMD EPYC).", "Our DFT code, r²SCAN single point with band energies (12 atoms, 4×4×4 k-mesh, bands at 4 k-points): 7 s on 4 vCPUs (AMD EPYC).", "Our DFT code, r²SCAN DFPT Γ-point phonons, permittivity and Born charges with their ground state (12 atoms, 108 k-points, 6×6×6 k-mesh for the density and further k-points of its own for the field's response): 78 s on 16 vCPUs (AMD EPYC).", "pydefect, finite-size charge corrections, 55 runs: 2 to 10 s each on 4 vCPUs, summing to 2.7 min.", "Its runs, timed or not, include those on the perfect crystal, and the semilocal search for the defect's structures."]}}